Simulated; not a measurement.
{"material": "amorphous SiO₂/largely crystalline HfO₂ with an oxide layer of 50% Ge and 50% Ho", "family": "dipole layers between amorphous silica and largely crystalline hafnia", "design": {"dopant": "Ho", "codopant": "Ge", "share": 50}, "added_cations_1e14_per_cm2": {"Ge": 3.63, "Ho": 3.63}, "method": "Learned potentials made this structure. NEP89 quenched the two films, and PET-MAD relaxed them, and then, with every mass set to 25 u, melted the middle of the stack at 5000 K, held it at 3200 K for 4.5 ps, cooled it to 1400 K in 9 ps and then to 100 K, and relaxed it. r²SCAN in our DFT code at 500 eV (PAW, Γ point, dipole correction) then relaxed it for up to 12 steps, towards 0.12 eV/Å. Atoms tagged 0 stayed where the potentials put them, and those tagged 2 moved as one body. The undoped stacks' and crystalline oxides' values were calculated beforehand in our DFT code, with the same PAW files. A threshold shift is the vacuum step of a blank, which is the same stack with a layer of HfO₂, less this stack's. The learned potential is poor for open 4f shells, so it melted Y in place of Ho, and only the DFT relaxation tells the two apart. There Ho is trivalent, with its 4f electrons held in the core, so their levels are left out of the gap.", "check_against_measurements": "This method missed its check: for six elements, differences between mean shifts were 0.32 V off, where 0.25 was allowed and predicting no change gives 0.44. That supports a large change's direction, and not its size. The other quantities are unchecked. No measured shift was compared for Ge. No measured shift was compared for Ho.", "limits": "There is no silicon channel, gate metal or fixed charge, and the layer was put at the interface by hand. The potentials have no explicit long-range electrostatics. PET-MAD's energies favour large dipoles more than r²SCAN's do, so it probably exaggerates differences between layers. The slab's free faces can set its gap. The melt's height is fixed by an assumed volume for each oxide, which the added thickness mostly repeats.", "note": "This is one small glass. Its step scatters from glass to glass by 0.6 to 1.2 V, depending on the layer, so only the mean of many is a prediction. A state's shares are as our DFT code divides it among the atoms, and another division would give other shares.", "caution": "Some of these results are doubtful; see the notes after them.", "zero_of_the_shifts": "The blank only adds HfO₂ to HfO₂, which should shift nothing, yet its vacuum step lies 0.26 ± 0.05 V from that of the stack with no layer, for an unknown cause. So the zero of these shifts is unsure by about that much, and those from the blank were mostly more negative than the measured ones. This layer's mean shift is negative from the blank and positive from the stack with no layer, so the calculation doesn't show which way it moves a threshold.", "threshold_shift_of_all_cells_V": {"mean": -0.225, "standard_error": 0.069, "cells": 126, "mean_from_the_stack_with_no_layer": 0.033}, "r2SCAN": {"vacuum_step_hafnia_less_silica_eV": -1.749, "slab_gap_eV": 3.775, "highest_filled_state_shares": {"O": 0.94, "Si": 0.03, "Hf": 0.01, "Ho": 0.02, "Ge": 0.0}, "lowest_empty_state_shares": {"O": 0.55, "Si": 0.02, "Hf": 0.29, "Ho": 0.04, "Ge": 0.1}, "threshold_shift_V": 0.229, "largest_force_left_eV_per_angstrom": 0.109, "dopants": {"Ge": {"effective_coordination_number": 4.08, "oxygen_bond_angstrom": 1.768, "share_of_its_oxygens_on_Si": 0.31, "share_of_its_oxygens_on_Hf": 0.56}, "Ho": {"effective_coordination_number": 4.55, "oxygen_bond_angstrom": 2.233, "share_of_its_oxygens_on_Si": 0.52, "share_of_its_oxygens_on_Hf": 0.52}}, "Si_O_Si_bridges": 39, "oxygens_on_one_Si": 18, "O_O_bonds": 0}, "structure_from_the_learned_potentials": {"cell_angstrom": [10.5, 10.5, 29.0], "elements": "O Si O Si O O O Si O O Si Si O O Si Si O Si O Si O O O O O O Si O O Si Si O Si O O O O O O O O O Si O Si Si Si Si O O O O O O O O Si Si O O O O Si Si O O Si O O O O Si O O Hf O Hf O O O O O O O Hf Hf O Hf O O O O O O O O O O O Hf O Hf O O O Hf Hf O Hf O Hf O O O O Hf O O O O O Hf Hf Hf O Hf O Hf O O O O O Hf Hf O Hf Hf Hf O Hf O Hf O O O Ho Ho Ge O Ho O O Ho Ge O O O O O O O O Ge Ge O", "tags": "1001101011100111000101100011100111001000000110010111100010001011001111101211211111111112221221112222222121112221222121212221111122212112222111221111111111111111111111", "positions_angstrom": [[8.613, 8.288, 12.776], [8.084, 5.656, 6.559], [2.458, 1.23, 7.756], [1.235, 2.084, 10.884], [4.259, 6.006, 9.813], [4.621, 7.228, 5.464], [2.229, 2.993, 9.894], [8.967, 0.831, 7.144], [6.288, 7.023, 12.52], [6.253, 7.357, 17.776], [2.472, 6.901, 12.127], [7.81, 8.662, 6.761], [7.625, 8.585, 8.394], [8.271, 6.594, 10.774], [5.322, 8.178, 11.908], [6.691, 9.321, 9.519], [8.011, 5.58, 8.188], [2.859, 3.557, 5.726], [8.404, 7.239, 6.232], [7.924, 6.891, 12.36], [5.014, 1.647, 7.202], [8.244, 5.73, 13.479], [9.852, 3.74, 12.772], [6.356, 9.006, 6.129], [0.539, 3.223, 7.924], [4.599, 8.04, 7.928], [0.654, 3.16, 13.561], [9.5, 4.504, 10.167], [4.672, 3.474, 12.414], [5.016, 5.669, 5.878], [3.93, 6.607, 8.354], [5.777, 8.307, 10.389], [1.244, 7.386, 9.2], [1.696, 7.124, 10.734], [9.648, 1.973, 6.195], [4.716, 5.544, 7.456], [1.444, 0.614, 10.272], [10.43, 6.488, 8.912], [6.643, 5.344, 5.794], [5.637, 10.237, 8.718], [2.336, 6.854, 8.112], [2.965, 3.714, 7.338], [6.07, 1.26, 8.349], [10.116, 2.204, 10.773], [6.735, 0.965, 20.068], [10.417, 3.417, 6.405], [4.815, 8.59, 6.398], [9.373, 9.746, 12.557], [9.85, 0.458, 8.438], [9.945, 9.724, 11.023], [0.257, 2.166, 14.736], [0.066, 9.818, 13.706], [3.77, 7.913, 12.207], [3.967, 4.629, 5.132], [7.546, 1.38, 7.702], [0.984, 8.976, 9.003], [7.632, 5.058, 14.86], [3.644, 0.997, 6.613], [3.87, 9.921, 6.183], [9.304, 4.615, 6.174], [5.786, 2.215, 9.651], [1.226, 3.705, 5.423], [9.03, 5.865, 9.478], [9.174, 3.43, 11.319], [8.76, 9.914, 6.356], [3.258, 1.998, 5.367], [0.199, 10.228, 9.662], [8.77, 4.612, 16.017], [7.427, 10.33, 10.504], [1.635, 2.453, 12.409], [8.421, 0.468, 13.004], [2.073, 2.758, 8.29], [9.84, 4.497, 19.002], [3.271, 9.111, 22.047], [8.54, 3.44, 17.771], [0.392, 6.972, 17.829], [1.519, 7.997, 22.332], [1.522, 4.36, 16.875], [1.624, 7.679, 20.15], [3.047, 5.398, 12.237], [7.898, 1.929, 16.39], [7.204, 2.328, 19.222], [3.174, 2.673, 18.178], [5.945, 0.985, 14.501], [3.382, 6.486, 19.752], [3.355, 3.717, 16.357], [8.004, 10.453, 20.011], [10.27, 0.084, 23.435], [8.518, 4.181, 23.861], [5.017, 4.181, 23.868], [3.882, 5.328, 15.036], [8.521, 1.375, 23.81], [1.521, 9.435, 23.859], [8.205, 9.44, 17.338], [9.185, 7.318, 15.637], [2.645, 10.251, 18.732], [10.268, 9.111, 22.046], [8.518, 9.433, 23.861], [5.018, 6.624, 23.811], [3.27, 5.331, 23.437], [10.266, 1.334, 21.85], [3.271, 0.08, 23.438], [1.516, 6.625, 23.804], [5.05, 5.289, 20.012], [1.515, 1.377, 23.808], [1.602, 8.779, 17.965], [0.113, 6.329, 19.646], [1.777, 5.14, 19.642], [6.769, 0.082, 23.437], [3.272, 3.861, 22.046], [8.517, 2.746, 22.335], [8.516, 7.67, 19.868], [6.765, 3.862, 22.048], [3.271, 1.334, 21.855], [5.02, 9.432, 23.864], [3.397, 1.216, 19.726], [6.764, 6.585, 21.855], [5.026, 7.771, 20.257], [6.766, 9.113, 22.045], [3.395, 7.588, 18.084], [10.269, 6.583, 21.851], [8.518, 7.997, 22.335], [6.768, 5.33, 23.439], [1.72, 9.022, 14.54], [4.85, 2.691, 20.295], [7.451, 7.89, 16.223], [1.496, 4.446, 14.114], [4.35, 6.84, 16.409], [1.522, 4.183, 23.861], [3.27, 6.584, 21.854], [5.022, 1.375, 23.813], [10.166, 2.241, 17.726], [8.52, 6.622, 23.805], [1.122, 3.382, 18.652], [6.558, 6.645, 19.631], [10.27, 3.859, 22.046], [5.019, 7.994, 22.336], [1.521, 2.745, 22.334], [10.27, 5.331, 23.434], [2.4, 7.567, 15.86], [5.438, 3.751, 18.762], [6.845, 3.668, 14.448], [5.018, 2.744, 22.338], [6.768, 1.336, 21.853], [5.586, 8.648, 15.429], [1.514, 7.37, 13.359], [6.73, 1.25, 11.892], [9.823, 0.745, 15.872], [3.448, 4.208, 13.515], [5.389, 2.912, 16.79], [0.461, 5.998, 15.706], [7.596, 3.201, 11.434], [5.595, 9.635, 12.694], [5.132, 4.165, 10.502], [5.059, 9.953, 14.362], [4.264, 5.184, 17.607], [3.468, 2.796, 14.649], [6.58, 6.115, 15.535], [3.358, 10.094, 14.407], [1.661, 2.335, 20.236], [7.153, 4.841, 18.591], [5.33, 0.325, 19.692], [0.942, 9.755, 16.285], [8.816, 9.304, 18.986], [6.442, 2.341, 15.51], [10.49, 9.53, 18.955]]}, "structure_after_r2SCAN": {"cell_angstrom": [10.5, 10.5, 29.0], "elements": "O Si O Si O O O Si O O Si Si O O Si Si O Si O Si O O O O O O Si O O Si Si O Si O O O O O O O O O Si O Si Si Si Si O O O O O O O O Si Si O O O O Si Si O O Si O O O O Si O O Hf O Hf O O O O O O O Hf Hf O Hf O O O O O O O O O O O Hf O Hf O O O Hf Hf O Hf O Hf O O O O Hf O O O O O Hf Hf Hf O Hf O Hf O O O O O Hf Hf O Hf Hf Hf O Hf O Hf O O O Ho Ho Ge O Ho O O Ho Ge O O O O O O O O Ge Ge O", "tags": "1001101011100111000101100011100111001000000110010111100010001011001111101211211111111112221221112222222121112221222121212221111122212112222111221111111111111111111111", "positions_angstrom": [[8.54, 8.331, 12.798], [8.084, 5.656, 6.559], [2.458, 1.23, 7.756], [1.275, 2.044, 10.821], [4.306, 6.016, 9.798], [4.621, 7.228, 5.464], [2.254, 2.973, 9.874], [8.967, 0.831, 7.144], [6.29, 6.998, 12.433], [6.748, 7.338, 17.41], [2.503, 6.779, 12.042], [7.81, 8.662, 6.761], [7.625, 8.585, 8.394], [8.256, 6.746, 10.648], [5.302, 8.144, 11.823], [6.684, 9.313, 9.507], [8.011, 5.58, 8.188], [2.859, 3.557, 5.726], [8.404, 7.239, 6.232], [7.925, 6.936, 12.234], [5.014, 1.647, 7.202], [8.369, 5.684, 13.167], [9.928, 3.624, 12.759], [6.356, 9.006, 6.129], [0.539, 3.223, 7.924], [4.599, 8.04, 7.928], [0.789, 3.074, 13.471], [9.508, 4.603, 10.248], [4.842, 3.424, 12.213], [5.016, 5.669, 5.878], [3.93, 6.607, 8.354], [5.748, 8.264, 10.309], [1.24, 7.39, 9.176], [1.705, 7.118, 10.699], [9.648, 1.973, 6.195], [4.716, 5.544, 7.456], [1.449, 0.561, 10.256], [10.43, 6.488, 8.912], [6.643, 5.344, 5.794], [5.637, 10.237, 8.718], [2.336, 6.854, 8.112], [2.965, 3.714, 7.338], [6.07, 1.26, 8.349], [10.172, 2.236, 10.672], [7.175, 0.863, 19.638], [10.417, 3.417, 6.405], [4.815, 8.59, 6.398], [9.384, 9.751, 12.504], [9.85, 0.458, 8.438], [9.912, 9.681, 10.966], [0.488, 2.079, 14.652], [0.15, 9.752, 13.567], [3.753, 7.867, 12.219], [3.967, 4.629, 5.132], [7.546, 1.38, 7.702], [0.984, 8.976, 9.003], [7.871, 4.983, 14.575], [3.644, 0.997, 6.613], [3.87, 9.921, 6.183], [9.304, 4.615, 6.174], [5.824, 2.225, 9.635], [1.226, 3.705, 5.423], [9.031, 5.901, 9.459], [9.236, 3.422, 11.296], [8.76, 9.914, 6.356], [3.258, 1.998, 5.367], [0.188, 10.216, 9.638], [9.035, 4.505, 15.663], [7.417, 10.306, 10.506], [1.728, 2.338, 12.327], [8.484, 0.498, 12.969], [2.073, 2.758, 8.29], [10.233, 4.403, 18.64], [3.725, 8.981, 21.612], [8.941, 3.354, 17.405], [0.811, 6.872, 17.443], [1.972, 7.867, 21.897], [1.854, 4.297, 16.576], [2.079, 7.56, 19.719], [3.133, 5.304, 12.047], [8.203, 1.814, 16.089], [7.643, 2.266, 18.865], [3.457, 2.495, 17.775], [6.078, 0.969, 14.264], [3.83, 6.326, 19.318], [3.678, 3.64, 16.106], [8.446, 10.364, 19.566], [10.723, -0.046, 23.0], [8.972, 4.051, 23.426], [5.47, 4.051, 23.433], [4.132, 5.26, 14.73], [8.974, 1.246, 23.375], [1.975, 9.305, 23.424], [8.652, 9.386, 16.912], [9.475, 7.143, 15.345], [3.101, 10.145, 18.272], [10.722, 8.981, 21.611], [8.971, 9.303, 23.426], [5.472, 6.494, 23.376], [3.724, 5.201, 23.002], [10.72, 1.204, 21.415], [3.725, -0.05, 23.003], [1.97, 6.495, 23.369], [5.516, 5.195, 19.68], [1.968, 1.247, 23.372], [2.044, 8.65, 17.597], [0.561, 6.198, 19.247], [2.192, 5.0, 19.276], [7.223, -0.048, 23.002], [3.725, 3.731, 21.611], [8.971, 2.616, 21.9], [8.951, 7.592, 19.459], [7.219, 3.732, 21.612], [3.724, 1.204, 21.42], [5.473, 9.302, 23.429], [3.816, 1.096, 19.298], [7.217, 6.455, 21.42], [5.457, 7.662, 19.829], [7.22, 8.983, 21.61], [3.842, 7.5, 17.708], [10.722, 6.454, 21.416], [8.971, 7.867, 21.9], [7.221, 5.2, 23.004], [1.93, 8.973, 14.259], [5.253, 2.575, 19.86], [7.789, 7.875, 15.794], [1.656, 4.377, 13.898], [4.721, 6.77, 16.024], [1.975, 4.053, 23.426], [3.724, 6.454, 21.418], [5.476, 1.245, 23.378], [10.498, 2.092, 17.435], [8.974, 6.492, 23.37], [1.476, 3.236, 18.298], [7.013, 6.574, 19.228], [10.724, 3.729, 21.611], [5.472, 7.864, 21.901], [1.974, 2.616, 21.898], [10.724, 5.201, 22.999], [2.792, 7.589, 15.53], [5.905, 3.702, 18.421], [7.069, 3.6, 14.17], [5.472, 2.614, 21.903], [7.221, 1.206, 21.418], [5.774, 8.606, 15.171], [1.528, 7.158, 13.303], [6.748, 1.284, 11.835], [10.07, 0.564, 15.65], [3.603, 4.124, 13.299], [5.717, 2.843, 16.503], [0.819, 5.959, 15.357], [7.662, 3.173, 11.347], [5.604, 9.618, 12.524], [5.364, 4.22, 10.391], [5.171, 9.948, 14.205], [4.633, 5.12, 17.325], [3.637, 2.717, 14.407], [6.823, 6.067, 15.23], [3.484, 10.178, 14.249], [2.078, 2.178, 19.849], [7.592, 4.781, 18.221], [5.773, 0.232, 19.249], [1.214, 9.623, 15.979], [9.266, 9.203, 18.565], [6.761, 2.259, 15.236], [10.936, 9.435, 18.591]]}, "notes_on_the_results": {"known_limit": "Where our DFT code holds a lanthanide's 4f shell in the core, it uses pslibrary's PAW files with an added f projector. That projector was set by agreement with VASP, so a repeat in VASP isn't wholly independent. "}, "run_times": ["melt and quench of 2 cells with the learned potential PET-MAD, 64 runs (166 atoms): 2,345 to 5,804 s each on 4 vCPUs (AMD EPYC, Intel Xeon).", "r²SCAN relaxation in our DFT code, 127 runs (166 atoms): 104 to 1,293 s each on 16 vCPUs (AMD EPYC, Intel Xeon).", "HSE06 single point in our DFT code, 4 runs (166 atoms): 643 to 992 s each on 16 vCPUs (AMD EPYC)."]}